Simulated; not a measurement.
{"formula": "CaGd2O4", "space_group": "Fd-3m", "property": "dielectric response", "method": {"name": "r²SCAN finite displacements for the vibrations and the Born charges, by forces and Berry phases, and HSE06 perturbation theory for the electronic permittivity, at 0 K, in its magnetic order and averaged over that order's domains", "program": "dft", "known_error": "In our tests of this method on magnetic insulators in which HSE06 gave a value, most of them with a U, the electronic permittivity was typically 5% from the measured one (12 crystals, whose mean errors reached 10%), and the static one typically 7% (15, many measured at room temperature, whose mean errors reached 21%)."}, "notes": ["Perturbation theory here doesn't take r²SCAN with spin, so the electronic permittivity is HSE06's, on the same structure.", "The indices and the reflectance, at normal incidence, hold well below the gap and above the vibrations, and the polarisability is by Clausius and Mossotti's relation.", "Tensors have x along a and y in the plane of a and b, and a Born tensor is that of the atom at its site's listed position, with a row for each direction of the field.", "The listed frequencies are harmonic, at Γ and transverse, with each degenerate set given once. Stability away from Γ wasn't calculated.", "The remaining notes are on the crystal's structure and ground state.", "The gap in r²SCAN is typically 20 to 30% too narrow, by our tests.", "r²SCAN can choose the wrong magnetic order, or give one to a crystal that really has none."], "values": {"static_permittivity": 14.4, "electronic_permittivity": 3.42, "ionic_permittivity": 11.0, "refractive_index": 1.85, "principal_refractive_indices": [1.849, 1.849, 1.849], "birefringence": 0.0, "reflectance_below_the_gap": 0.089, "electronic_polarisability_Å3_per_formula_unit": 12.3, "static_permittivity_tensor": [[14.4, 0, 0], [0, 14.4, 0], [0, 0, 14.4]], "electronic_permittivity_tensor": [[3.42, 0, 0], [0, 3.42, 0], [0, 0, 3.42]], "born_charges_e": [{"site": "Ca", "mean": 2.47}, {"site": "Gd", "mean": 3.68, "tensor": [[3.68, 0.61, 0.61], [0.61, 3.68, 0.61], [0.61, 0.61, 3.68]]}, {"site": "O", "mean": -2.45, "tensor": [[-2.45, 0.05, 0.05], [0.05, -2.45, 0.05], [0.05, 0.05, -2.45]]}], "infrared_active_frequencies_cm-1": [145, 240, 249, 373], "permittivity_that_each_adds": [0.02, 1.08, 8.39, 1.47], "other_optical_frequencies_cm-1": [63, 137, 206, 256, 282, 330, 339, 369, 384, 462, 501, 542], "highest_polar_longitudinal_frequency_cm-1": 563}, "structure": {"origin_choice": 2, "cell": {"a": 9.734}, "sites": [["Ca", "8a", 0.125, 0.125, 0.125], ["Gd", "16d", 0.5, 0.5, 0.5], ["O", "32e", 0.262, 0.262, 0.262]], "relaxed_in": "r²SCAN", "starting_structure": "a calculated one from the Materials Project"}, "ground_state": {"method": "r²SCAN", "program": "dft", "energy_above_hull_meV_per_atom": 78, "magnetic_order": "antiferromagnetic"}, "notes_on_the_results": {"notes": ["Of the 11.0 that the ions add to the mean permittivity, 8.39 comes from the vibration at 249 cm⁻¹ (kinetic energy 88% O and 12% Gd), 1.47 from that at 373 cm⁻¹ (90% O) and 1.08 from that at 240 cm⁻¹ (61% Ca and 38% Gd). The polar vibrations' mean frequency, weighted by what each adds and taken over inverse squares, is 257 cm⁻¹.", "The lowest optical vibration's kinetic energy is 96% Gd, and the highest one's 100% O.", "The structure's symmetry forbids piezoelectricity.", "For comparison, the crystal was relaxed again and calculated wholly in PBEsol. Its volume there is 2.2% smaller. Its gap on the k-mesh is then 3.37 eV. That gives a mean electronic permittivity of 4.06 and a static one of 15.9, with the lowest vibration at 62 cm⁻¹. That relaxation, and any run in PBEsol with phonons or Berry phases, count in this record's times, but not in its values."]}, "run_times": {"this_property": ["r²SCAN finite-difference Γ-point phonons with their ground state (14 atoms, 4×4×4 k-mesh, spin-polarised): 11 min on 4 vCPUs (Intel Xeon 6975P-C).", "r²SCAN single point with Berry-phase polarisation, 9 runs (14 atoms, 4×4×4 k-mesh, spin-polarised): 17 to 84 s each on 4 vCPUs, summing to 6.0 min.", "HSE06 single point (14 atoms, 16 k-points, spin-polarised): 18 s on 16 vCPUs (AMD EPYC).", "HSE06 DFPT permittivity and Born charges with their ground state (14 atoms, 16 k-points, further k-points of its own for the field's response, spin-polarised): 3.5 min on 16 vCPUs (AMD EPYC).", "PBEsol single point, 2 runs (14 atoms, spin-polarised): 8 s (4×4×4 k-mesh) and 31 s (192 k-points) on 4 vCPUs.", "PBEsol relaxation (14 atoms, 4×4×4 k-mesh, spin-polarised, 6 steps): 24 s on 4 vCPUs (Intel Xeon 6975P-C).", "PBEsol single point with band energies (14 atoms, 192 k-points, bands at 51 k-points, spin-polarised): 17 s on 16 vCPUs (AMD EPYC).", "PBEsol single point with band energies (14 atoms, 192 k-points, bands at 4 k-points, spin-polarised): 29 s on 4 vCPUs (Intel Xeon Platinum 8375C).", "PBEsol DFPT Γ-point phonons, permittivity and Born charges with their ground state (14 atoms, 75 k-points, further k-points of its own for the field's response, spin-polarised): 76 s on 16 vCPUs (AMD EPYC).", "Together these used 2.7 vCPU-hours."]}}